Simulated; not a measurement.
{"formula": "ScTa6Sn6", "space_group": "P6/mmm", "property": "Mössbauer parameters", "of": {"nucleus": "119Sn"}, "method": {"name": "r²SCAN", "program": "dft", "known_error": "In our tests its isomer shifts missed 27 measured ones by 0.12 mm/s on average, and its splittings were typically a quarter off, and too large for tin(II)."}, "notes": ["The parameters are for atoms at rest. Velocities are for the γ ray of 23.87 keV. The splitting has the sign of eQVzz, for the excited level's tabulated quadrupole moment Q of −132 mb (Stone, IAEA, INDC(NDS)-0833, 2021). A site's number counts its element's sites in the structure's order.", "The isomer shift is against CaSnO₃ or SnO₂, from the density at the nucleus by a straight line that is fitted to the measured shifts of 27 sites. How well it ranks similar crystals hasn't been tested.", "Spin–orbit coupling is left out, which can move the gradients at and beside Ta and Sn. In our tests it moved some heavy elements' by next to nothing, and Bi's in Bi₂Se₃ by over half."], "values": {"sites": {"Sn1": {"isomer_shift_mm_per_s": 1.61, "quadrupole_splitting_mm_per_s": 1.59, "Vzz_1e21_V_per_m2": -19.2, "asymmetry": 0, "Vzz_axis": "along c"}, "Sn2": {"isomer_shift_mm_per_s": 1.8, "quadrupole_splitting_mm_per_s": 1.89, "Vzz_1e21_V_per_m2": -22.7, "asymmetry": 0, "Vzz_axis": "along c"}, "Sn3": {"isomer_shift_mm_per_s": 1.67, "quadrupole_splitting_mm_per_s": -1.69, "Vzz_1e21_V_per_m2": 20.4, "asymmetry": 0, "Vzz_axis": "along c (towards a neighbouring Sc)"}}, "mean_isomer_shift_mm_per_s": 1.7}, "structure": {"cell": {"a": 5.726, "c": 9.583}, "sites": [["Sc", "1a", 0, 0, 0], ["Ta", "6i", 0.5, 0, 0.2486], ["Sn", "2c", "1/3", "2/3", 0], ["Sn", "2d", "1/3", "2/3", 0.5], ["Sn", "2e", 0, 0, 0.3171]], "relaxed_in": "r²SCAN", "starting_structure": "a guess, made by putting other elements into another crystal's structure, and relaxing or resizing it with learned potentials"}, "ground_state": {"method": "r²SCAN", "program": "dft", "energy_above_hull_meV_per_atom": 0, "magnetic_order": "none"}, "notes_on_the_results": {"notes": ["By Löwdin's projections, Sn1's valence shell holds 1.31 s and 3.03 p electrons, of which the p orbital along the axis of Vzz holds 1.11 electrons, and the two across it 0.96 each on average; Sn2's valence shell holds 1.36 s and 2.76 p electrons, of which the p orbital along the axis of Vzz holds 1.08 electrons, and the two across it 0.84 each on average; Sn3's valence shell holds 1.36 s and 2.97 p electrons, of which the p orbital along the axis of Vzz holds 0.87 electrons, and the two across it 1.05 each on average. These counts move charge from anions to cations, so they compare only between sites with like neighbours, and to about 0.03 electron. In our tests such counts followed large changes of a gradient, but not always those of about 10%. In a few test crystals an s electron was worth about +3.6 mm/s of shift, and a p electron −0.4."]}, "run_times": {"this_property": ["r²SCAN single point with electric field gradients (13 atoms, 847 k-points): 13 s on 16 vCPUs (AMD EPYC).", "r²SCAN single point with electric field gradients (13 atoms, 486 k-points): 26 s on 4 vCPUs (AMD EPYC).", "r²SCAN single point (13 atoms, 486 k-points): 35 s on 4 vCPUs (AMD EPYC).", "Together these used 7.5 vCPU-minutes."]}}